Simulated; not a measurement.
{"formula": "Nb2Rh2GaSb", "space_group": "I-42d", "property": "refractive index and optical absorption", "method": {"name": "r²SCAN by independent particles, moved to HSE06's gap, without excitons, local fields, phonons or spin–orbit coupling", "program": "dft", "known_error": "In our tests on 54 crystals with direct gaps over 1.2 eV, it missed the refractive index measured below the gap by 3% on average, while Abbe numbers were about a quarter too high, and absorption near the edge was often only half the measured."}, "notes": ["If p, d or f levels of Sb form a band edge, spin–orbit coupling mixes them, which can brighten a weak or forbidden transition, though not one that parity forbids, and can shrink the spread between polarisations.", "The onsets share the error of HSE06's gap. In our tests on 13 compounds of Ru, Rh or Os without moments, to which it gave under 2.3 eV, HSE06's gap was always wider than the measured one, by 0.35 eV on average.", "The remaining notes are on the crystal's structure and ground state.", "In an intermetallic compound, boride, carbide or silicide of a transition metal, the gap in r²SCAN can be too wide as well as too narrow."], "caution": "Some of these results are doubtful; see the notes after them.", "values": {"refractive_index_at_long_wavelengths": 4.43, "electronic_permittivity": 19.6, "refractive_index_at_589_nm": 6.18, "refractive_index_at_589_nm_by_polarisation": {"across c": 6.25, "along c": 6.02}, "birefringence_at_long_wavelengths": 0.0, "birefringence_at_589_nm": 0.227, "abbe_number": null, "onset_of_direct_absorption_at_1_per_μm_eV": 1.25, "onset_above_band_gap_eV": 0.35, "onset_of_direct_absorption_at_10_per_μm_eV": 1.89, "direct_absorption_at_589_nm_per_μm": 24, "efficiency_of_an_ideal_solar_cell_0.5_μm_thick_by_direct_absorption_percent": 22.9}, "structure": {"cell": {"a": 6.069, "c": 12.111}, "sites": [["Nb", "8c", 0, 0, 0.2441], ["Rh", "8d", 0.2461, 0.25, 0.125], ["Ga", "4a", 0, 0, 0], ["Sb", "4b", 0, 0, 0.5]], "relaxed_in": "r²SCAN", "starting_structure": "a calculated one from the Open Quantum Materials Database"}, "ground_state": {"method": "r²SCAN", "program": "dft", "energy_above_hull_meV_per_atom": 3, "magnetic_order": "none"}, "notes_on_the_results": {"notes": ["Every transition is moved up by 0.39 eV, which makes the least direct gap 0.90 eV, as in HSE06. That is also its band gap.", "The transition across r²SCAN's least direct gap, at Γ, is weak: its Kane energy 2|p|²/m is 0.46 eV, as a mean over polarisations (0.69 across c and 0.00 along c). That is summed over the 2 transitions within about 0.03 eV of the lowest. The first transition at that point whose mean Kane energy is 1 eV or more lies 0.93 eV higher.", "Direct absorption that is under 1 per μm, but can still matter in a thick piece, begins at the least direct gap of 0.90 eV.", "Some polarisation reaches 1 per μm at 1.24 eV, and at 1.44 eV all of them do, a spread of 0.20 eV. By axis, it is first reached at 1.24 eV across c and 1.44 eV along c.", "Up to 8 eV, the mean ε₂, smoothed, has peaks of 41 at 2.8 eV and 20 at 5.4 eV.", "Light of 589 nm lies above the direct gap, so the index there is the real part of a complex one, which we haven't tested and which can change fast with the wavelength. The mean index rises by 0.6034 from 656 to 486 nm, for an Abbe number of 8.6, which doesn't count, since the crystal absorbs at or near those wavelengths.", "Sunlight (AM1.5G) offers 52.1 mA/cm² above the band gap of 0.90 eV, of which a film 500 nm thick on a mirror, with no reflection at its front, absorbs 41.0. With only the radiative loss of a perfect absorber with that gap, a film's efficiency would be 22.9%."]}, "run_times": {"this_property": ["HSE06 single point with band energies (12 atoms, 75 k-points, bands at 4 k-points): 61 s on 16 vCPUs (AMD EPYC).", "r²SCAN single point with independent-particle optics, 2 runs (12 atoms, 147 k-points): 29 s (1 k-point for the optics, 57 empty bands) and 7.8 min (85 empty bands) on 4 vCPUs (AMD EPYC).", "Together these used 49 vCPU-minutes."]}}